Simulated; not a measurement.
{"property": "core-level binding energies and their shifts (XPS)", "surface": "hydroxylated monoclinic HfO₂(001), with 7.6 bridging OH per nm²", "species": "NF3 (nitrogen trifluoride), after a reaction on the surface. It is split into NO (with O from the slab, bonded to the surface's O) and 3 × F (bonded to the surface's Hf). Within the adsorbate 3 F–N bonds opened. Within the slab 2 Hf–O and 1 O–H bonds opened and 1 O–H bond formed.", "structure_from": "r²SCAN+rVV10 in our DFT code relaxed it, after a search with a learned potential. That search was for the whole adsorbate and met this product on the way, so other products may lie lower, and the barrier to it wasn't calculated. In that functional it lies at -5.73 eV from the clean slab and the free adsorbate.", "series": ["Core levels of the products of the adsorption of fluorinating gases on hydroxylated monoclinic HfO₂(001), with 7.6 bridging OH per nm², changing the gas", "Core levels of the products of the adsorption of the compounds MF3 on hydroxylated monoclinic HfO₂(001), with 7.6 bridging OH per nm², changing the central atom M", "Core levels of the products of the adsorption of NF3 on hydroxylated HfO₂, changing its form and face", "Core levels of the products of the adsorption of NF3 on monoclinic HfO₂(001), changing how the surface is ended"], "slab": "The slab was cut from the bulk crystal, with 4 trilayers, of which the lowest is held. Water was split on it, at places that were sought with the learned potential PET-MAD and ranked in r²SCAN+rVV10. Its back has the same ending, which is held too. Here its cell has 16 H, 72 O, 32 Hf, N and 3 F in all, on 1.06 nm², which makes 0.95 of the added species per nm².", "definition": "A binding energy is the energy that takes one electron out of that atom's core shell, with the other electrons relaxed and the nuclei held, as in the main line of an X-ray photoelectron spectrum (XPS). It counts from the clean face's vacuum level, with the substrate's own lines held where they are on the clean face, as spectra are aligned in practice. A measured spectrum counts from the sample's Fermi level, and so lies several eV lower, so it's the distances between the lines here, the substrate's included, that compare with one. A shift is this line less the other, so that a positive one is a higher binding energy. Its initial-state part is the change in the depth of the shell's Kohn–Sham level without a hole, and its final-state part is the rest, which is negative where the hole is better screened. Satellites, multiplets and vibrations are left out.", "method": "Plane-wave PAW DFT in VASP 6.6.1, in r²SCAN, HSE06 and PBEsol, all on that one structure, with a cutoff of 450 eV, real-space projectors, Gaussian smearing of 0.05 eV, the Γ point, and the Coulomb kernel cut off across the vacuum. The PAW files are H, O, Hf_sv_GW, N_GW and F. Each energy is the difference of two self-consistent total energies, with and without the hole (ΔSCF). The hole is spherical and has no spin, and the rest of the core is frozen. The runs have no spin. The electron leaves the slab. Our own classical correction turns the thin slab, with a hole in every cell, into a thick solid with one hole. It treats the hole as a charge in a layered dielectric (after Komsa and Pasquarello, Phys. Rev. Lett. 110, 095505, 2013), whose permittivity is the slab's own answer to a field in r²SCAN. With a hole the bands' fillings are held, with few or no empty bands, so VASP's warnings of too few bands and of their order are expected. The energy is minimised until a step gains under 3 meV, or for at most 16 steps (twice, if those still gain over 30), in PBEsol from the ground state's orbitals, and then in each other functional from the last one's. That aims at the state which grows out of the ground state, though where the hole pulls an empty level down, electrons can drift into it. Charges are Bader's, from critic2, and count the hole's own. They're only a rough guide to a shift, since a hole makes its atom's basin swell, and the border between two atoms of one element moves easily. So a species' gain of Bader electrons overstates what the hole draws from the slab, most of all where its atom is bonded to the surface. A bond here is a distance within about 0.4 Å of the sum of two covalent radii.", "scale": "The calculation gives only differences, so each functional is made to match one measured line of each element, which no shift depends on: F 1s at 694.31 eV in HF gas (as given by Beach, 1985); N 1s at 405.52 eV in NH3 gas (as given by Jana and Herbert, 2023); Hf 4f7/2 at 14.2 eV from the Fermi level in hafnium (as given by the X-Ray Data Booklet), with HSE06 made to match r²SCAN on HfCl4 gas instead; O 1s at 539.9 eV in H2O gas (as given by Ozaki et al., 2016). ", "known_errors": "Our lab check was on OH, water and small molecules on oxides, half of them on TiO₂. r²SCAN missed 14 measured shifts between two lines of one element in one sample by 0.30 eV on average, or 11% of their mean size (HSE06 by 0.31 eV and PBEsol by 0.29 eV), and by 1.1 at most, and had the right sign in 14 of the 14 of 0.2 eV or more. It missed 4 distances between lines of unlike elements by 0.34 eV on average, or 0.16% (HSE06 by 0.26 eV and PBEsol by 0.53 eV), and by 0.5 at most. That met our own marks. It had no case like this one, with such a species on this sort of substrate, so these values' errors may be larger. A transition metal's own line in a compound is less sure: r²SCAN missed 6 measured shifts of Ti, Cr, Fe and Co between gases by 0.45 eV on average, or 18% (HSE06 by 0.30 eV). The scale of Hf is set in a metallic crystal, and carries over to other materials less well. On such scales r²SCAN's binding energies of gases were off from measurements by -0.1 to +0.1 eV for Sn, -1.2 to -0.3 eV for Ti, -1.1 to -0.3 eV for Cr, +0.3 to +0.4 eV for Fe and +0.2 to +0.9 eV for Co (at most 0.3%), and no other element was tested. A distance between such a line and another element's has that error too, and shifts between like compounds should be surer. On the molecules by which we chose the PAW files, r²SCAN's shifts differed on average from those of all-electron PySCF, whose whole core relaxes, by 0.03 eV for F (3%; 8 molecules; 0.01 eV in the final-state part alone), 0.04 eV for N (1%; 8 molecules; 0.02 eV in the final-state part alone), 0.04 eV for Hf (2%; 3 molecules; 0.25 eV in the final-state part alone) and 0.03 eV for O (2%; 8 molecules; 0.05 eV in the final-state part alone). In tests on a few insulators and semiconductors, a line moved by 0.03 eV on average and 0.16 at most with the holes twice as far apart, at the same coverage (21 holes, in PBEsol); by 0.03 eV on average and 0.10 at most with a thicker slab (9 holes, in PBEsol); by 0.01 eV on average and 0.08 at most with a finer k-mesh (15 holes, in PBEsol); by 0.03 eV on average and 0.13 at most with a cutoff of 600 eV and exact projectors (9 holes, in r²SCAN). Between our thin slabs of one compound, the distance of the substrate's own lines from each other varies by up to about 0.4 eV (0.7 in SrTiO₃). No shift of a surface species from a free molecule was checked against measurements, and such a one also has the error of the face's vacuum level. The lines are for this coverage, and include the field of the species in the other cells. In three PBEsol tests outside metals, a quarter of the coverage moved a line by 0.14 to 0.37 eV, or 14 to 27% of the species' change to the vacuum level. A line also depends on its structure: bonds 0.02 Å shorter moved one molecule's Hf 4f by 0.22 eV.", "not_calculated": "The lines of 1 further sort of atom in or beside the species.", "substrate": {"about": "Its own lines are of a hole on one atom near the clean slab's middle, which is only 5 Å under its outermost atoms, moved by their initial-state shifts to the mean of that element's atoms there.", "binding_energy_eV": {"Hf 4f7/2": {"r²SCAN": 21.39, "HSE06": 21.39, "PBEsol": 21.0}, "O 1s": {"r²SCAN": 535.3, "HSE06": 535.31, "PBEsol": 535.4}}, "standard_deviation_of_those_atoms'_levels_in_r²SCAN_eV": {"Hf": 0.03, "O": 0.16}, "electronic_permittivity_in_the_slab's_middle_in_r²SCAN": 4.3, "change_of_the_vacuum_level_from_the_clean_face's_in_r²SCAN_eV": 0.05}, "lines": [{"line": "F 1s", "atom": "F1", "which_is": "F, bonded to 2 Hf of the surface", "atoms_like_it_with_itself": 1, "bond_lengths_ang": {"surface Hf": [2.13, 2.17]}, "height_over_the_clean_face's_outermost_heavy_atom_ang": -0.1, "binding_energy_eV": {"r²SCAN": 689.91, "HSE06": 689.87, "PBEsol": 689.88}, "shifts": [{"from": "free NF3's F bonded to N", "eV": {"r²SCAN": -4.88, "HSE06": -4.98, "PBEsol": -4.89}, "initial-state_part_in_r²SCAN_eV": -3.07, "final-state_part_in_r²SCAN_eV": -1.81}], "in_r²SCAN": {"bader_charge_without_and_with_the_hole_e": [-0.77, -0.02], "species'_gain_of_bader_electrons_with_the_hole": 0.23, "correction_for_the_hole's_images_already_included_eV": 3.0}}, {"line": "N 1s", "atom": "N2", "which_is": "N, bonded to 2 O of the surface", "atoms_like_it_with_itself": 1, "bond_lengths_ang": {"surface O": [1.14, 1.56]}, "height_over_the_clean_face's_outermost_heavy_atom_ang": 1.4, "binding_energy_eV": {"r²SCAN": null, "HSE06": null, "PBEsol": null}}, {"line": "F 1s", "atom": "F3", "which_is": "F, bonded to Hf of the surface", "atoms_like_it_with_itself": 1, "bond_lengths_ang": {"surface Hf": [1.97]}, "height_over_the_clean_face's_outermost_heavy_atom_ang": 0.7, "binding_energy_eV": {"r²SCAN": 688.6, "HSE06": 688.54, "PBEsol": 688.65}, "shifts": [{"from": "free NF3's F bonded to N", "eV": {"r²SCAN": -6.2, "HSE06": -6.31, "PBEsol": -6.12}, "initial-state_part_in_r²SCAN_eV": -4.4, "final-state_part_in_r²SCAN_eV": -1.8}], "in_r²SCAN": {"bader_charge_without_and_with_the_hole_e": [-0.74, 0.02], "species'_gain_of_bader_electrons_with_the_hole": 0.23, "correction_for_the_hole's_images_already_included_eV": 3.13}}, {"line": "F 1s", "atom": "F4", "which_is": "F, bonded to Hf of the surface", "atoms_like_it_with_itself": 1, "bond_lengths_ang": {"surface Hf": [1.99]}, "height_over_the_clean_face's_outermost_heavy_atom_ang": 0.7, "binding_energy_eV": {"r²SCAN": 689.1, "HSE06": 689.04, "PBEsol": 689.11}, "shifts": [{"from": "free NF3's F bonded to N", "eV": {"r²SCAN": -5.7, "HSE06": -5.81, "PBEsol": -5.66}, "initial-state_part_in_r²SCAN_eV": -3.89, "final-state_part_in_r²SCAN_eV": -1.81}], "in_r²SCAN": {"bader_charge_without_and_with_the_hole_e": [-0.74, 0.01], "species'_gain_of_bader_electrons_with_the_hole": 0.26, "correction_for_the_hole's_images_already_included_eV": 3.15}}, {"line": "Hf 4f7/2", "atom": "Hf5", "which_is": "surface Hf bonded to 6 O, and to F of the species", "atoms_like_it_with_itself": 1, "bond_lengths_ang": {"O": [2.0, 2.07, 2.16, 2.2, 2.23, 2.36], "species F": [1.97]}, "height_over_the_clean_face's_outermost_heavy_atom_ang": -1.0, "binding_energy_eV": {"r²SCAN": 21.28, "HSE06": 21.27, "PBEsol": 20.9}, "shifts": [{"from": "the substrate's own line", "eV": {"r²SCAN": -0.12, "HSE06": -0.12, "PBEsol": -0.11}, "initial-state_part_in_r²SCAN_eV": -0.45, "final-state_part_in_r²SCAN_eV": 0.33}], "in_r²SCAN": {"bader_charge_without_and_with_the_hole_e": [2.67, 2.85], "correction_for_the_hole's_images_already_included_eV": 2.94}}, {"line": "Hf 4f7/2", "atom": "Hf6", "which_is": "surface Hf bonded to 6 O, and to F of the species", "atoms_like_it_with_itself": 2, "bond_lengths_ang": {"O": [2.06, 2.12, 2.15, 2.15, 2.21, 2.27], "species F": [1.99]}, "height_over_the_clean_face's_outermost_heavy_atom_ang": -1.0, "binding_energy_eV": {"r²SCAN": 21.88, "HSE06": 21.91, "PBEsol": 21.47}, "shifts": [{"from": "the substrate's own line", "eV": {"r²SCAN": 0.49, "HSE06": 0.52, "PBEsol": 0.47}, "initial-state_part_in_r²SCAN_eV": 0.21, "final-state_part_in_r²SCAN_eV": 0.28}], "in_r²SCAN": {"bader_charge_without_and_with_the_hole_e": [2.7, 2.86], "correction_for_the_hole's_images_already_included_eV": 2.96}}, {"line": "O 1s", "atom": "O7", "which_is": "surface O bonded to 2 Hf, and to N of the species", "atoms_like_it_with_itself": 1, "bond_lengths_ang": {"Hf": [2.2, 2.21], "species N": [1.56]}, "hydrogen_bonds": ["accepted from O, 1.72 Å from the H"], "height_over_the_clean_face's_outermost_heavy_atom_ang": -0.2, "doubt": "Its energy was slow to settle, probably as electrons drifted into a level that the hole pulls down. So every functional's value may include some or all of that transfer, and a measured line may be split, or lie higher. ", "binding_energy_eV": {"r²SCAN": 536.74, "HSE06": 536.8, "PBEsol": 536.82}, "shifts": [{"from": "the substrate's own line", "eV": {"r²SCAN": 1.43, "HSE06": 1.49, "PBEsol": 1.42}, "initial-state_part_in_r²SCAN_eV": 1.33, "final-state_part_in_r²SCAN_eV": 0.1}], "in_r²SCAN": {"bader_charge_without_and_with_the_hole_e": [-0.94, -0.6], "correction_for_the_hole's_images_already_included_eV": 3.15}}, {"line": "O 1s", "atom": "O8", "which_is": "surface O bonded to H and 2 Hf", "atoms_like_it_with_itself": 1, "bond_lengths_ang": {"H": [0.96], "Hf": [2.08, 2.14]}, "height_over_the_clean_face's_outermost_heavy_atom_ang": -0.2, "binding_energy_eV": {"r²SCAN": 537.52, "HSE06": 537.53, "PBEsol": 537.49}, "shifts": [{"from": "the substrate's own line", "eV": {"r²SCAN": 2.22, "HSE06": 2.22, "PBEsol": 2.08}, "initial-state_part_in_r²SCAN_eV": 1.01, "final-state_part_in_r²SCAN_eV": 1.21}], "in_r²SCAN": {"bader_charge_without_and_with_the_hole_e": [-1.34, -0.83], "correction_for_the_hole's_images_already_included_eV": 3.01}}, {"line": "Hf 4f7/2", "atom": "Hf9", "which_is": "surface Hf bonded to 5 O, and to F of the species", "atoms_like_it_with_itself": 1, "bond_lengths_ang": {"O": [1.94, 2.04, 2.08, 2.11, 2.18], "species F": [2.13]}, "height_over_the_clean_face's_outermost_heavy_atom_ang": -1.3, "binding_energy_eV": {"r²SCAN": 21.41, "HSE06": 21.42, "PBEsol": 21.05}, "shifts": [{"from": "the substrate's own line", "eV": {"r²SCAN": 0.02, "HSE06": 0.03, "PBEsol": 0.04}, "initial-state_part_in_r²SCAN_eV": -0.26, "final-state_part_in_r²SCAN_eV": 0.28}], "in_r²SCAN": {"bader_charge_without_and_with_the_hole_e": [2.61, 2.77], "correction_for_the_hole's_images_already_included_eV": 2.9}}], "agreement_of_the_functionals": {"shifts_whose_sign_they_agree_on": 7, "shifts_whose_sign_they_disagree_on": 0, "other_shifts_within_0.1_eV_of_zero_in_one_or_more": 1, "their_mean_span": "0.09 eV, or 4% of the shifts' mean size"}, "clean_face's_top_atoms'_binding_energies_in_r²SCAN_eV": ["O bonded to H and 2 Hf, 0.0 Å deep: 536.45", "Hf bonded to 6 O, 1.2 Å deep: 21.38", "Hf bonded to 7 O, 1.5 Å deep: 21.54", "O bonded to 2 Hf, 0.3 Å deep: 534.67", "O bonded to 3 Hf, 1.7 Å deep: 535.20", "O bonded to 4 Hf, 2.8 Å deep: 535.68", "O bonded to H and 2 Hf, 0.7 Å deep: 536.60"], "structure": {"about": "In Å, with z along the outward normal. The atoms with lines are numbered, and the rest of the species and the slab's nearest atoms follow.", "cell_ang": [[10.179, 0.0, 0.0], [0.0, 10.368, 0.0], [0.0, 0.0, 23.0]], "atoms": ["F1 0.00 0.00 0.00", "N2 -5.88 -2.33 1.52", "F3 -3.51 2.27 0.88", "F4 -3.50 -3.01 0.88", "Hf5 -4.25 1.69 -0.85", "Hf6 -4.21 -3.56 -0.90", "O7 -5.99 -2.60 -0.02", "O8 -0.58 -2.49 -0.10", "Hf9 0.82 1.61 -1.12", "H -0.84 -2.56 0.82", "O -6.26 -3.22 2.12", "H 3.19 -3.98 -0.18", "O -0.43 2.71 -0.14", "O -5.92 2.59 -0.20", "O 2.04 3.15 -1.68", "O -2.99 -2.09 -1.68", "O -2.98 3.08 -1.70", "O 0.22 0.14 -2.47", "Hf 0.83 -3.64 -1.11", "O 2.61 0.65 -0.54", "O -2.46 -4.73 -0.68", "H -2.07 -4.40 0.14", "Hf -1.30 -0.98 -1.44", "O -4.80 -4.99 -2.39", "H -1.94 1.05 0.07", "O -5.15 -5.21 0.10", "O -5.07 -0.10 0.03", "O -0.23 2.66 -2.73", "Hf -6.41 -0.93 -1.38", "O -2.40 0.52 -0.61", "O -4.85 0.20 -2.39", "O -5.36 -2.48 -2.54", "H -5.07 -0.26 0.98"]}, "run_times": ["the ground state of a slab in VASP, in PBEsol and then r²SCAN and then HSE06, with its answer to a field (124 atoms): 2,275 s on 16 vCPUs (Intel Xeon).", "a core hole of a slab in VASP, in PBEsol and then r²SCAN and then HSE06, 9 runs (124 atoms): 1,125 to 2,511 s each on 16 vCPUs (AMD EPYC, Intel Xeon)."]}